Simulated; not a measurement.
{"formula": "BaSb2O6", "space_group": "P-31m", "property": "Seebeck coefficient against doping and temperature", "of": {"carriers": "electrons"}, "method": {"name": "Boltzmann equation at a constant relaxation time, on HSE06's bands with spin–orbit coupling, as our own script fitted them to its levels and r²SCAN's", "program": "The DFT code and BoltzTraP2 26.3.1"}, "notes": ["BoltzTraP2 interpolated the bands from 77 k-points that symmetry leaves distinct, and misses further points near the edges by about 3 meV.", "Each mass is that of one parabolic band with as many electrons and the same conductivity or Seebeck coefficient.", "The values without an axis are for grains of all orientations side by side.", "While one sign of carrier conducts, the coefficient depends on how the relaxation time changes with energy, and not on its length. The second set of values has scattering in proportion to the density of states, which in doped crystals missed measurements by more, nearly always falling short, and sometimes had the wrong sign.", "The highest power factor is sought among the dopings of 10¹⁷ to 10²¹ per cm³ that give the coefficient the carriers' own sign, and leave the Fermi level within 0.5 eV of the gap.", "Doping only moves the Fermi level in the static crystal's bands, which is crude at 10²¹ per cm³. Phonon drag and polarons are left out, and whether the crystal can be so doped or so heated isn't calculated.", "The remaining notes are on the crystal's structure and ground state.", "The gap in r²SCAN is typically 20 to 30% too narrow, by our tests."], "caution": "Some of these results are doubtful; see the notes after them.", "structure": {"cell": {"a": 5.323, "c": 5.808}, "sites": [["Ba", "1a", 0, 0, 0], ["Sb", "2d", "1/3", "2/3", 0.5], ["O", "6k", 0.3851, 0, 0.6928]], "relaxed_in": "r²SCAN", "starting_structure": "a measured one from the Crystallography Open Database"}, "values": {"net_doping_per_cm3": [1e+18, 1e+19, 1e+20, 1e+21], "seebeck_coefficient_microvolt_per_K": {"300 K": [-386, -197, -61, null], "600 K": [-477, -282, -113, null], "900 K": [-531, -335, -154, null]}, "seebeck_coefficient_with_scattering_by_density_of_states_microvolt_per_K": {"300 K": [-336, -154, -37, null], "600 K": [-426, -234, -75, null], "900 K": [-478, -283, -107, null]}, "seebeck_coefficient_by_axis_microvolt_per_K": {"a": {"300 K": [-387, -198, -61, null], "600 K": [-478, -283, -114, null], "900 K": [-533, -336, -156, null]}, "c": {"300 K": [-385, -196, -59, null], "600 K": [-475, -280, -110, null], "900 K": [-527, -330, -148, null]}}, "conductivity_over_relaxation_time_1e18_per_ohm_m_s": {"300 K": [0.064, 0.64, 6.0, null], "600 K": [0.062, 0.62, 5.9, null], "900 K": [0.06, 0.59, 5.7, null]}, "conductivity_over_relaxation_time_by_axis_1e18_per_ohm_m_s": {"a": {"300 K": [0.073, 0.72, 6.8, null], "600 K": [0.07, 0.7, 6.7, null], "900 K": [0.068, 0.68, 6.5, null]}, "c": {"300 K": [0.048, 0.47, 4.3, null], "600 K": [0.045, 0.45, 4.2, null], "900 K": [0.043, 0.43, 4.0, null]}}, "fermi_level_above_the_conduction_band_bottom_eV": {"300 K": [-0.05, 0.02, 0.17, null], "600 K": [-0.16, -0.03, 0.16, null], "900 K": [-0.29, -0.1, 0.13, null]}, "conductivity_mass_in_electron_masses": {"300 K": [0.44, 0.44, 0.47, null], "600 K": [0.45, 0.46, 0.48, null], "900 K": [0.47, 0.47, 0.5, null]}, "seebeck_mass_in_electron_masses": {"300 K": [0.43, 0.44, 0.45, null], "600 K": [0.44, 0.44, 0.45, null], "900 K": [0.45, 0.45, 0.46, null]}, "highest_power_factor_over_relaxation_time_1e10_W_per_m_K2_s": {"300 K": 2.8, "600 K": 7.6, "900 K": 14}, "doping_at_that_power_factor_per_cm3": {"300 K": 3e+19, "600 K": 7e+19, "900 K": 1e+20}, "seebeck_coefficient_at_that_power_factor_microvolt_per_K": {"300 K": -130, "600 K": -134, "900 K": -139}, "gap_of_these_bands_eV": 4.83}, "ground_state": {"method": "r²SCAN", "program": "dft", "energy_above_hull_meV_per_atom": 0, "magnetic_order": "none"}, "notes_on_the_results": {"notes": ["The bands are r²SCAN's, corrected by a fit to HSE06's own levels at 41 k-points. Near the edges the fit misses a point that is left out of it by about 7 meV, on average.", "The bands have a gap of 4.83 eV, against a gap of 3.79 eV in r²SCAN with spin–orbit coupling.", "Within 0.3 eV of their bottom, the conduction bands have minima at Γ (one valley).", "A null Seebeck coefficient at one doping is where the Fermi level would lie over 0.5 eV beyond the gap, which wasn't calculated.", "The remaining notes are on the crystal's structure and ground state.", "Learned potentials relaxed some other structures of this formula and put them higher, and DFT didn't calculate them, so one may still be lower."], "on_the_method": {"known_error": "In our only tests with gaps over 1 eV in r²SCAN, on three oxides and TiCoSb, whose gaps reach 2.2 eV, it fell short of all 14 measured coefficients, typically by a third."}}, "run_times": {"this_property": ["r²SCAN+SOC single point with band energies, 2 runs (9 atoms, 81 k-points): 9 s (bands at 44 k-points) and 11 s (bands at 57 k-points) on 16 vCPUs (AMD EPYC).", "r²SCAN+SOC single point with band energies, 3 runs (9 atoms, 81 k-points): from 13 s (bands at 9 k-points) to 18 s (bands at 10 k-points) on 4 vCPUs (AMD EPYC), summing to 48 s.", "Gaussian-process model of a hybrid's correction to the bands, 3 runs: 1 to 2 s each on 4 vCPUs (Intel Xeon), summing to 4 s.", "HSE06+SOC single point with band energies, 2 runs (9 atoms, 48 k-points, light settings): 77 s (bands at 18 k-points) and 78 s (bands at 14 k-points) on 16 vCPUs (AMD EPYC).", "BoltzTraP2, band interpolation and Boltzmann transport (9 atoms, 11 bands, 77 irreducible k-points): 10 s on 4 vCPUs (Intel Xeon).", "BoltzTraP2, band interpolation and search for valleys (9 atoms, 11 bands, 77 irreducible k-points): 4 s on 4 vCPUs (Intel Xeon).", "Together these used 51 vCPU-minutes."]}}